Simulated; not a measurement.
{"formula": "Mn4CrO8", "space_group": "C2/m", "property": "band gap", "method": {"name": "HSE06, without phonons or spin–orbit coupling", "program": "dft", "known_error": "In our tests on 44 magnetic insulators of 3d metals, HSE06 missed the measured gap, mostly an edge of absorption, by 0.7 eV on average, and was usually too wide."}, "notes": ["Whether the gap is direct is judged in the zone of the magnetic cell, which is twice as large as the crystal's primitive cell and folds its bands.", "The remaining notes are on the crystal's structure and ground state.", "r²SCAN+U can choose the wrong magnetic order, or give one to a crystal that really has none."], "caution": "The crystal's structure or ground state is in some doubt; see the notes after the results.", "values": {"band_gap_eV": 2.3, "gap_type": "indirect", "least_direct_gap_eV": 2.46, "sizes_of_the_largest_moments_within_atomic_spheres_μB": {"Mn": 4.18, "Cr": 2.42}}, "structure": {"cell": {"a": 10.296, "b": 5.716, "c": 6.033, "beta": 123.02}, "sites": [["Mn", "2a", 0, 0, 0], ["Mn", "2d", 0, 0.5, 0.5], ["Mn", "4e", 0.25, 0.25, 0], ["Cr", "2b", 0, 0.5, 0], ["O", "4i", 0.2573, 0, 0.2159], ["O", "4i", 0.2691, 0, 0.8101], ["O", "8j", 0.0279, 0.2484, 0.8044]], "relaxed_in": "r²SCAN+U (U = 1.7 eV on Mn and 1 eV on Cr)", "starting_structure": "a calculated one from the Materials Project"}, "ground_state": {"method": "r²SCAN+U", "program": "dft", "energy_above_hull_meV_per_atom": 78, "band_gap_eV": 1.05, "magnetic_order": "antiferromagnetic"}, "notes_on_the_results": {"notes": ["The remaining notes are on the crystal's structure and ground state.", "In rougher runs, whose k-points may differ, another magnetic order has nearly the lowest one's energy, and a gap in r²SCAN+U that is about 0.7 eV narrower.", "In its magnetic order, a distortion shifts atoms by up to 0.03 Å, which is averaged out in the structure that is given."]}, "run_times": {"this_property": ["HSE06 single point with band energies (26 atoms, 24 k-points, bands at 6 k-points, spin-polarised): 2.0 min on 16 vCPUs (AMD EPYC)."]}}